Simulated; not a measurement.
{"material": "amorphous Ti₄₅B₃₂Ta₂₃", "nominal_atomic_percent": {"B": 32.0, "Ta": 23.0, "Ti": 45.0}, "how_its_cells_were_made": "The learned potential PET-MAD-S 1.6 cooled 6 melts of about 100 atoms (starting temperature 4100 to 4500 K) at 110 to 120 K/ps, with its pressure corrected to DFT's, to 45% of their starting temperature, and then to 300 K in a few ps. VASP, in r²SCAN at one k-point, without spin, then relaxed each glass's atoms and volume at 0 K. So fast a quench leaves more disorder than a real glass has, and the composition may really crystallise or unmix.", "cell": "Number 5 of 5. One cell's values scatter about the glass's.", "atoms_in_the_cell": {"B": 33, "Ta": 23, "Ti": 46}, "structure": {"method": "A learned potential's quench, relaxed in r²SCAN by VASP.", "cubic_cell_side_angstrom": 11.155, "positions_angstrom": {"B": [[10.48, 5.58, 1.66], [8.56, 2.07, 7.12], [10.17, 2.35, 2.91], [3.13, 2.23, 3.67], [9.81, 0.71, 3.26], [3.43, 0.8, 7.02], [2.28, 10.31, 3.51], [4.39, 3.15, 10.93], [6.63, 7.63, 4.96], [4.57, 1.88, 6.32], [11.01, 0.07, 5.85], [4.95, 1.48, 11.1], [4.73, 4.8, 0.19], [4.94, 7.98, 10.81], [10.35, 3.18, 11.01], [3.09, 6.39, 9.03], [1.24, 5.92, 4.24], [5.35, 3.37, 6.88], [0.47, 9.51, 0.02], [2.39, 4.96, 8.51], [0.0, 4.76, 0.24], [6.99, 7.98, 3.21], [1.99, 10.43, 10.93], [7.36, 1.25, 8.13], [2.9, 1.83, 5.5], [10.62, 9.02, 1.51], [4.25, 6.4, 10.38], [2.92, 5.52, 4.03], [1.25, 4.71, 7.22], [8.49, 7.51, 10.5], [2.66, 7.92, 8.25], [1.9, 8.19, 6.75], [6.37, 6.83, 2.1]], "Ta": [[10.82, 9.04, 6.35], [10.93, 7.25, 11.14], [9.14, 1.45, 0.96], [0.67, 3.57, 9.34], [9.29, 9.84, 10.84], [2.07, 10.45, 5.87], [1.63, 3.82, 4.99], [7.78, 1.96, 3.33], [10.08, 4.12, 7.3], [5.83, 5.78, 6.32], [0.14, 0.8, 10.3], [1.03, 1.29, 4.0], [9.47, 7.97, 8.46], [10.32, 4.53, 3.93], [6.09, 4.64, 2.19], [4.91, 7.69, 8.51], [7.1, 0.55, 10.31], [2.96, 3.11, 7.43], [2.88, 0.61, 1.77], [6.55, 6.2, 10.99], [1.54, 5.86, 2.05], [2.22, 7.97, 4.36], [7.24, 3.67, 8.24]], "Ti": [[10.83, 7.33, 3.19], [8.78, 10.87, 5.19], [7.67, 3.77, 5.47], [2.7, 1.8, 10.35], [9.29, 5.13, 9.96], [4.25, 0.39, 4.49], [9.91, 2.01, 5.31], [4.08, 6.7, 1.43], [7.32, 8.72, 6.86], [6.67, 3.27, 10.94], [9.25, 2.23, 9.3], [4.4, 8.59, 5.95], [5.07, 1.75, 8.71], [8.93, 4.02, 1.48], [1.76, 8.87, 1.77], [6.47, 9.9, 4.39], [0.78, 6.51, 8.61], [3.02, 6.07, 6.53], [6.86, 9.15, 9.51], [2.42, 5.0, 10.8], [3.09, 10.26, 8.55], [7.7, 5.86, 3.88], [9.22, 10.94, 7.97], [4.3, 9.36, 2.69], [8.63, 7.11, 1.62], [5.56, 10.7, 7.27], [4.87, 6.74, 3.91], [6.18, 0.12, 1.82], [6.61, 8.82, 1.01], [6.73, 1.47, 5.9], [8.8, 8.26, 4.62], [8.68, 10.02, 2.46], [0.75, 2.98, 1.49], [0.61, 9.37, 8.89], [3.38, 3.94, 2.13], [4.72, 4.64, 8.95], [0.22, 0.04, 1.63], [5.07, 2.18, 2.21], [0.21, 6.42, 6.0], [0.82, 1.23, 7.56], [4.42, 10.32, 10.95], [2.55, 8.03, 10.53], [7.3, 6.41, 8.5], [8.68, 6.16, 6.3], [11.11, 9.91, 3.86], [4.52, 3.7, 4.74]]}}, "density": {"method": "The volume that VASP's r²SCAN gave after the learned potential's quench.", "known_error": "Against 31 measured amorphous metals it was 3% high on average, and its root-mean-square error in a change was 9%.", "g_per_cm3": 8.04}, "resistivity": {"method": "Calculated by the Kubo–Greenwood formula, in r²SCAN without spin, by our plane-wave PAW DFT code, at 500 eV on a shifted 3×3×3 mesh. The formula's delta function is broadened to a half-width of 0.1 eV at 1/e of its height. The conductivity is averaged over the axes. The structure is VASP's relaxed one, with no thermal motion, so the temperature enters only by the Fermi function. Spin–orbit coupling, localisation beyond the cell, and a real sample's impurities, voids and surfaces are left out.", "known_error": "It narrowly missed our bar on 93 measured amorphous metals with under 40% of Mn, Fe and Co. It was about 10% low on average, and the root-mean-square error of the logarithm was 26% (32% among films), against 53% for one constant. By a split made afterwards, the 71 that are based on transition metals give 21% against 28%, with 83% of clearly different pairs in the right order, where our bar is 85%. All ten that measure over 300 µΩ cm came out at 0.4 to 0.7 of that. Only one of the 93 held nitrogen, and none was a boride or phosphide of an early transition metal.", "cautions": ["Some of these results are doubtful; see the notes after them."], "at_300_k_microohm_cm": 197.0, "at_other_broadenings_microohm_cm": {"0.05 eV": 204.0, "0.2 eV": 186.0, "0.4 eV": 177.0}, "notes_on_the_results": {"cautions": ["In this cell, the program found no broadening at which the conductivity is level at 300 K.", "Among the checked alloys that were calculated at 100 to 200 µΩ cm, one constant did as well as this method (22%), so a small difference from another such alloy may not be real."]}}, "density_of_states": {"method": "Our sums over the same levels, in r²SCAN without spin, by our plane-wave PAW DFT code, each broadened by exp(−x²/s²) with s = 0.15 eV, and counting both spins.", "known_error": "It wasn't checked against measurements. A measured Sommerfeld coefficient is larger than the bare one, by the electrons' coupling to vibrations and spins.", "at_the_fermi_level_per_ev_and_atom": 0.69}, "run_times": ["r²SCAN ground state and Kubo–Greenwood sums in our DFT code (102 atoms): 182 s on 16 vCPUs (AMD EPYC)."]}